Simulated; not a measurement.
{"formula": "MgFeAlO4", "space_group": "P4_122", "property": "effective masses", "method": {"name": "r²SCAN+U without spin–orbit coupling or phonons, as the bare bands' conductivity masses, averaged over each edge's carriers at 300 K", "program": "The DFT code and BoltzTraP2 26.3.1"}, "notes": ["A carrier's mass is the harmonic mean over directions.", "The distance to the next band is the least at one k-point, among the states within 0.1 eV of the edge.", "The moments are held in their order, which a real crystal may have lost at 300 K. Another order, even of nearly the same energy, can halve or double a heavy mass.", "Values are capped at 50 mₑ. A heavier mass is only rough, and the interpolation's noise can make it far too light.", "These masses can depend strongly on the U, and with the same U two codes differed by a quarter in one of our tests. Real carriers in such a crystal may hop as small polarons, which are left out.", "The remaining notes are on the crystal's structure and ground state.", "In our tests on oxides, the gap in r²SCAN with a U missed measured ones by 0.5 eV on average, and was about as often too wide as too narrow.", "r²SCAN+U can choose the wrong magnetic order, or give one to a crystal that really has none."], "caution": "Some of these results are doubtful; see the notes after them.", "values": {"electron_mass_mₑ": 11, "electron_masses_by_direction_mₑ": {"in the ab plane": "over 50", "along c": 4.0}, "electron_density_of_states_mass_mₑ": 8.6, "effective_density_of_conduction_states_at_300_K_per_cm3": 6.3e+20, "distance_to_the_next_conduction_band_of_its_spin_eV": 0.07, "hole_mass_mₑ": 5.7, "hole_masses_by_direction_mₑ": {"in the ab plane": 11, "along c": 3.0}, "hole_density_of_states_mass_mₑ": 11, "effective_density_of_valence_states_at_300_K_per_cm3": 8.8e+20, "distance_to_the_next_valence_band_of_its_spin_eV": 0.0}, "structure": {"cell": {"a": 5.864, "c": 8.246}, "sites": [["Mg", "4c", 0.2512, 0.2512, 0.375], ["Fe", "4a", 0, 0.2577, 0], ["Al", "4b", 0.5, 0.2581, 0], ["O", "8d", 0.0314, 0.2625, 0.7539], ["O", "8d", 0.2622, 0.4819, 0.9819]], "relaxed_in": "r²SCAN+U (U = 2.5 eV on Fe)", "starting_structure": "a calculated one from the Open Quantum Materials Database"}, "ground_state": {"method": "r²SCAN+U", "program": "dft", "energy_above_hull_meV_per_atom": 26, "magnetic_order": "antiferromagnetic"}, "notes_on_the_results": {"notes": ["Electrons: 65 mₑ in the ab plane and 4.00 along c, with a harmonic mean of 10.7. Their density-of-states mass, with all bands and valleys, is 8.55 mₑ. At the edge's own wavevector, the next band of its spin lies 0.11 eV higher. Among the states within 0.1 eV of the edge, that vertical distance falls to about 0.07 eV.", "The magnetic cell is twice as large as the crystal's primitive cell. That folds the bands, so the next band can be the same one, brought from another wavevector."], "on_the_method": {"known_error": "We have no test on magnets or on bands as narrow as its electrons' and holes', whose masses depend strongly on the functional and the U, and whose real carriers often hop as small polarons."}}, "run_times": {"this_property": ["r²SCAN+U single point with band energies, 8 runs (56 atoms, 96 k-points, spin-polarised): from 42 s (bands at 1 k-point) to 5.9 min (bands at 160 k-points) on 16 vCPUs (AMD EPYC), summing to 26 min.", "BoltzTraP2, band interpolation and Boltzmann transport (56 atoms, 30 bands, 236 irreducible k-points): 5 s on 4 vCPUs (Intel Xeon).", "Together these used 6.9 vCPU-hours."]}}